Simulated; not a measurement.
{"formula": "SrMg2Ag", "space_group": "Cmcm", "property": "plasma frequency and Fermi velocity", "method": {"name": "r²SCAN", "program": "The DFT code and BoltzTraP2 26.3.1", "known_error": "In our tests on 28 metals, its plasma frequencies missed the measured ones by 13% in the median and were mostly too high, most of all in the magnets Fe and FeSn, at 1.7 and 2.6 times the measured."}, "notes": ["BoltzTraP2 interpolated the bands from 1111 irreducible k-points. The sums over the Fermi surface are at 300 K, without spin–orbit coupling. The plasma frequency is Drude's, unscreened. All electrons are taken to have one mean free path λ, which isn't calculated. Correlations that make electrons heavier are left out."], "caution": "Some of these results are doubtful; see the notes after them.", "values": {"plasma_frequency_eV": 4.47, "rms_fermi_velocity_1e5_m_per_s": 6.22, "resistivity_times_mean_free_path_1e-16_ohm_m2": 16.9, "lowest_plasma_frequency_eV": 3.6, "highest_plasma_frequency_eV": 4.87, "resistivity_times_mean_free_path_along_best_axis_1e-16_ohm_m2": 13.9, "resistivity_times_mean_free_path_along_worst_axis_1e-16_ohm_m2": 24.4}, "structure": {"cell": {"a": 4.491, "b": 11.345, "c": 8.5}, "sites": [["Sr", "4c", 0, 0.0538, 0.25], ["Mg", "8f", 0, 0.3401, 0.0573], ["Ag", "4c", 0, 0.7712, 0.25]], "relaxed_in": "r²SCAN", "starting_structure": "a calculated one from the Materials Cloud three-dimensional crystals database, as copied in the data set Massive Atomic Diversity"}, "ground_state": {"method": "r²SCAN", "program": "dft", "energy_above_hull_meV_per_atom": 0, "magnetic_order": "none"}, "notes_on_the_results": {"notes": ["The plasma frequency is 4.87 eV along a, 4.82 along c and 3.60 along b, with a root mean square of 4.47.", "The resistivity times λ is 13.9 × 10⁻¹⁶ Ω m² along a, 15.6 along c and 24.4 along b, with a harmonic mean of 16.9.", "A check of the slopes at some points suggests that the interpolation makes the plasma frequency about 5% too low."]}, "run_times": {"this_property": ["r²SCAN single point with band energies (8 atoms, 240 k-points, bands at 83 k-points): 38 s on 4 vCPUs (AMD EPYC).", "r²SCAN single point with band energies, 6 runs (8 atoms, 240 k-points): from 6 s (bands at 193 k-points) to 57 s (bands at 1,111 k-points) on 16 vCPUs (AMD EPYC), summing to 2.0 min.", "BoltzTraP2, band interpolation and Boltzmann transport, 4 runs (8 atoms, 6 bands): from 9 s (193 irreducible k-points) to 13 s (1,111 irreducible k-points) on 4 vCPUs (AMD EPYC), summing to 45 s.", "Together these used 37 vCPU-minutes."]}}